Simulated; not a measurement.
{"material": "Ru(0001) on NbB(111) (CrB structure)", "family": "metal films on borides", "design": {"metal": "Ru(0001)", "substrate": "NbB(111)"}, "interface": "Ru(0001) on NbB(111) (CrB structure)", "metal_structure": "hcp", "model": "A clean film on a clean face, at 0 K. It is strained to a common cell with at least six of its atoms to a layer, and never to a smaller one or a multiple of that, even where the two lattices match, so it usually meets the face at many different sites. The work of adhesion is the work to part them, or twice the metal's surface energy if that is less. The contact angle follows from it by the Young–Dupré equation.", "method": "r²SCAN+rVV10 with PAW at 450 eV, in the DFT code. The learned potential PET-MAD searched for the face's reconstruction and the film's placing, and DFT relaxed the lowest that it found, with the ceramic's lower half held and the film's outer layers rigid. There is no dipole correction. Each material's crystal and surface energy, and an insulator's band edges, were calculated once beforehand, and aren't among this design's timed runs.", "check_against_measurements": {"summary": "The work of adhesion was compared with published wetting, mostly read at second hand (Samsonov 1973, Passerone 2006 and 2007, and others). Nearly all is of liquid drops, whose works were divided by 0.78, the median ratio of the liquids' measured tensions to the calculated surface energies. On 18 pairs, changes were 1.21 J/m² off, against 1.36 for predicting none. All 18 were calculated to wet fully, though 13 were measured at over 90°, perhaps on oxidised faces. Each value is then twice the metal's surface energy, whatever the substrate. With one disputed pair, Cu on TiB₂, the method is no better than predicting no change. The height is unchecked. Those pairs are all on TiB₂, ZrB₂ and HfB₂, so the other borides are unchecked, as are films of Sb, Bi and compounds.", "properties": {"work of adhesion": {"bar": "missed, with an error in a change of 1.21 J/m² where at most 0.45 was allowed, and 55% of signs right where 80% were needed", "least_change_taken_as_resolved": "1.3 J/m²"}}}, "work_of_adhesion_J_per_m2": 5.23, "work_to_part_J_per_m2": 5.23, "work_to_part_before_sides_relax_J_per_m2": 6.17, "work_to_part_by_PET_MAD_J_per_m2": 4.54, "given_back_as_sides_relax_J_per_m2": {"film": 0.72, "ceramic": 0.21}, "contact_angle_degrees": 52, "metal_surface_energy_J_per_m2": 3.24, "ceramic_surface_energy_mean_of_both_faces_J_per_m2": 3.44, "first_layer_above_highest_ceramic_atom_angstrom": 1.72, "first_layer_to_nearest_ceramic_atom": {"Ru–B": {"least_angstrom": 2.08, "mean_angstrom": 2.44, "film_atoms": 10, "film_atoms_near_the_least": 6, "near_means_within_angstrom": 0.35}, "Ru–Nb": {"least_angstrom": 2.45, "mean_angstrom": 2.68, "film_atoms": 10, "film_atoms_near_the_least": 7, "near_means_within_angstrom": 0.35}}, "in_the_top_angstrom_of_a_cell_of_the_bare_face": "2 B and 2 Nb", "area_angstrom2": 61.8, "film_principal_strains": [0.0303, -0.0469], "angle_as_laid_between_film_shortest_in_plane_bond_and_face_shortest_repeat_degrees": 0.0, "k_mesh": [4, 3, 1], "crystals": ["NbB is indexed in Cmcm, with a = 3.293 Å, b = 8.729 Å, c = 3.163 Å, as DFT relaxed it. It started from the Crystallography Open Database's entry 1511254, which PET-MAD relaxed first."], "structure_relaxed_by_PET_MAD": {"cell_angstrom": [[-5.827, -4.416, 0.0], [2.34, -8.831, 0.0], [0.0, 0.0, 26.685]], "elements": ["B", "B", "B", "Nb", "Nb", "Nb", "Nb", "Nb", "Nb", "B", "B", "B", "B", "B", "B", "Nb", "Nb", "Nb", "Nb", "Nb", "Nb", "B", "B", "B", "B", "B", "B", "Nb", "Nb", "Nb", "Nb", "Nb", "Nb", "B", "B", "B", "B", "B", "B", "Nb", "Nb", "Nb", "Nb", "Nb", "Nb", "B", "B", "B", "Ru", "Ru", "Ru", "Ru", "Ru", "Ru", "Ru", "Ru", "Ru", "Ru", "Ru", "Ru", "Ru", "Ru", "Ru", "Ru", "Ru", "Ru", "Ru", "Ru", "Ru", "Ru", "Ru", "Ru", "Ru", "Ru", "Ru", "Ru", "Ru", "Ru", "Ru", "Ru", "Ru", "Ru", "Ru", "Ru", "Ru", "Ru", "Ru", "Ru"], "positions_angstrom": [[0.075, -0.478, 5.5], [-2.25, -9.309, 5.5], [-1.087, -4.894, 5.5], [-2.317, -6.939, 5.596], [-1.155, -2.523, 5.596], [-3.479, -11.354, 5.596], [-4.621, -8.679, 6.088], [-3.458, -4.263, 6.088], [0.044, -8.679, 6.088], [-4.763, -6.29, 6.096], [-1.26, -10.705, 6.096], [-0.098, -6.29, 6.096], [0.095, -2.763, 7.583], [-2.23, -11.595, 7.583], [-1.067, -7.179, 7.583], [-0.025, -0.367, 7.799], [-2.349, -9.198, 7.799], [-1.187, -4.783, 7.799], [-3.477, -6.543, 8.24], [-2.315, -2.128, 8.24], [1.188, -6.543, 8.24], [1.059, -4.148, 8.431], [-3.606, -4.148, 8.431], [-0.103, -8.564, 8.431], [-4.565, -5.046, 9.838], [-1.049, -9.455, 9.829], [0.109, -5.04, 9.799], [-0.026, -2.65, 10.02], [-2.343, -11.488, 10.006], [-1.181, -7.067, 10.019], [-3.462, -8.823, 10.449], [-2.321, -4.415, 10.475], [1.181, -8.821, 10.516], [-3.622, -6.417, 10.674], [-2.449, -2.002, 10.661], [1.05, -6.423, 10.629], [-4.54, -7.34, 12.038], [-3.382, -2.91, 12.01], [0.118, -7.272, 12.066], [-4.737, -4.941, 12.315], [-1.188, -9.353, 12.285], [-0.014, -4.922, 12.185], [-2.311, -6.664, 12.625], [-1.15, -2.319, 12.626], [-3.434, -11.114, 12.549], [-3.494, -8.764, 12.741], [-2.43, -4.298, 12.86], [1.061, -8.612, 12.959], [-3.817, -5.44, 14.805], [-4.558, -7.941, 14.308], [-2.768, -9.805, 14.786], [-7.096, -8.946, 14.703], [-5.474, -10.952, 14.336], [-3.468, -12.586, 14.806], [-7.84, -11.764, 14.983], [-5.987, -13.57, 14.741], [-6.337, -6.3, 14.995], [-6.872, -16.104, 14.256], [-5.328, -5.145, 16.976], [-6.071, -7.905, 16.922], [-4.252, -9.633, 16.87], [-8.635, -8.71, 16.879], [-6.743, -10.464, 16.876], [-4.956, -12.279, 16.889], [-3.566, -7.003, 16.925], [-7.473, -13.219, 16.985], [-5.64, -14.967, 16.924], [-2.334, -11.385, 16.841], [-3.885, -5.496, 19.057], [-4.582, -8.145, 19.057], [-2.715, -9.912, 19.057], [-7.147, -9.029, 19.057], [-5.28, -10.795, 19.057], [-3.412, -12.561, 19.057], [-7.845, -11.678, 19.057], [-5.977, -13.444, 19.057], [-6.45, -6.379, 19.057], [-6.675, -16.093, 19.057], [-5.362, -5.202, 21.185], [-6.06, -7.851, 21.185], [-4.192, -9.617, 21.185], [-8.625, -8.734, 21.185], [-6.757, -10.5, 21.185], [-4.89, -12.267, 21.185], [-3.495, -6.968, 21.185], [-7.455, -13.15, 21.185], [-5.587, -14.916, 21.185], [-2.325, -11.384, 21.185]]}, "structure_relaxed_by_DFT": {"cell_angstrom": [[-5.827, -4.416, 0.0], [2.34, -8.831, 0.0], [0.0, 0.0, 26.685]], "elements": ["B", "B", "B", "Nb", "Nb", "Nb", "Nb", "Nb", "Nb", "B", "B", "B", "B", "B", "B", "Nb", "Nb", "Nb", "Nb", "Nb", "Nb", "B", "B", "B", "B", "B", "B", "Nb", "Nb", "Nb", "Nb", "Nb", "Nb", "B", "B", "B", "B", "B", "B", "Nb", "Nb", "Nb", "Nb", "Nb", "Nb", "B", "B", "B", "Ru", "Ru", "Ru", "Ru", "Ru", "Ru", "Ru", "Ru", "Ru", "Ru", "Ru", "Ru", "Ru", "Ru", "Ru", "Ru", "Ru", "Ru", "Ru", "Ru", "Ru", "Ru", "Ru", "Ru", "Ru", "Ru", "Ru", "Ru", "Ru", "Ru", "Ru", "Ru", "Ru", "Ru", "Ru", "Ru", "Ru", "Ru", "Ru", "Ru"], "positions_angstrom": [[0.075, -0.478, 5.5], [-2.25, -9.309, 5.5], [-1.087, -4.894, 5.5], [-2.317, -6.939, 5.596], [-1.155, -2.523, 5.596], [-3.479, -11.354, 5.596], [-4.621, -8.679, 6.088], [-3.458, -4.263, 6.088], [0.044, -8.679, 6.088], [-4.763, -6.29, 6.096], [-1.26, -10.705, 6.096], [-0.098, -6.29, 6.096], [0.095, -2.763, 7.583], [-2.23, -11.595, 7.583], [-1.067, -7.179, 7.583], [-0.025, -0.367, 7.799], [-2.349, -9.198, 7.799], [-1.187, -4.783, 7.799], [-3.477, -6.543, 8.24], [-2.315, -2.128, 8.24], [1.188, -6.543, 8.24], [1.059, -4.148, 8.431], [-3.606, -4.148, 8.431], [-0.103, -8.564, 8.431], [-4.571, -5.035, 9.825], [-1.055, -9.443, 9.82], [0.111, -5.029, 9.794], [-0.033, -2.64, 9.996], [-2.35, -11.477, 9.995], [-1.184, -7.059, 10.0], [-3.473, -8.801, 10.437], [-2.334, -4.392, 10.458], [1.172, -8.802, 10.492], [-3.636, -6.402, 10.639], [-2.459, -1.989, 10.64], [1.053, -6.406, 10.618], [-4.54, -7.319, 12.018], [-3.388, -2.898, 12.006], [0.123, -7.251, 12.059], [-4.722, -4.918, 12.289], [-1.17, -9.339, 12.273], [0.001, -4.904, 12.187], [-2.311, -6.635, 12.578], [-1.145, -2.31, 12.583], [-3.426, -11.091, 12.546], [-3.491, -8.729, 12.751], [-2.438, -4.282, 12.856], [1.07, -8.608, 12.933], [-3.832, -5.454, 14.771], [-4.598, -8.01, 14.363], [-2.75, -9.823, 14.766], [-7.096, -8.966, 14.677], [-5.435, -10.929, 14.376], [-3.46, -12.6, 14.781], [-7.843, -11.768, 14.9], [-5.974, -13.521, 14.727], [-6.358, -6.298, 14.927], [-6.828, -16.105, 14.281], [-5.339, -5.17, 16.941], [-6.076, -7.884, 16.875], [-4.254, -9.621, 16.824], [-8.645, -8.709, 16.837], [-6.761, -10.489, 16.84], [-4.937, -12.275, 16.873], [-3.542, -6.987, 16.891], [-7.468, -13.186, 16.95], [-5.642, -14.954, 16.875], [-2.344, -11.381, 16.84], [-3.885, -5.483, 18.989], [-4.583, -8.132, 18.989], [-2.715, -9.898, 18.989], [-7.148, -9.015, 18.989], [-5.28, -10.782, 18.989], [-3.412, -12.548, 18.989], [-7.845, -11.665, 18.989], [-5.977, -13.431, 18.989], [-6.45, -6.366, 18.989], [-6.675, -16.08, 18.989], [-5.363, -5.189, 21.117], [-6.06, -7.838, 21.117], [-4.192, -9.604, 21.117], [-8.625, -8.721, 21.117], [-6.758, -10.487, 21.117], [-4.89, -12.254, 21.117], [-3.495, -6.955, 21.117], [-7.455, -13.137, 21.117], [-5.587, -14.903, 21.117], [-2.325, -11.37, 21.117]]}, "run_times": ["search of a film's placings with PET-MAD (88 atoms): 54 s on 16 vCPUs (Intel Xeon).", "r²SCAN+rVV10 relaxation of a slab, 5 runs (40 to 88 atoms): 47 to 388 s each on 16 vCPUs (AMD EPYC, Intel Xeon)."]}